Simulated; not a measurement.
{"formula": "Na2Ag2HfTe4", "space_group": "C2/m", "property": "relaxed structure and formation energy", "method": {"name": "r²SCAN+rVV10", "program": "dft"}, "notes": ["The values with spin–orbit coupling rest on a further run, with no atom moved. All the others leave it out.", "The hull is built from a list of measured and predicted phases of these elements, in the same method. Most of those were relaxed by a learned potential and then loosely by DFT, which in a few left the potential's cell as it was.", "In our tests the cohesive energies of 22 transition metals missed by 0.4 eV per atom on average, and a compound carries its elements' errors in proportion.", "A label such as Te1 counts that element's sites, in the structure's order.", "The formation energy is relative to bcc Na, fcc Ag, hcp Hf and trigonal Te.", "Our list of phases has no other structure of this formula, so none was compared.", "r²SCAN+rVV10 puts Cu's and Ag's filled d levels too high, so such a compound's gap is typically 0.6 to 1.1 eV too narrow, and can close."], "caution": "Some of these results are doubtful; see the notes after them.", "structure": {"cell": {"a": 15.995, "b": 4.23, "c": 7.988, "beta": 115.78}, "sites": [["Na", "4i", 0.1383, 0, 0.5813], ["Ag", "4i", 0.3135, 0, 0.0227], ["Hf", "2a", 0, 0, 0], ["Te", "4i", 0.2012, 0, 0.2253], ["Te", "4i", 0.4987, 0, 0.7436]], "relaxed_in": "r²SCAN+rVV10", "before_relaxation": {"source": "a calculated one from the Alexandria database", "space_group": "C2/m", "cell": {"a": 16.165, "b": 4.26, "c": 8.069, "beta": 115.18}, "sites": [["Na", "4i", 0.1385, 0, 0.5887], ["Ag", "4i", 0.3162, 0, 0.0263], ["Hf", "2a", 0, 0, 0], ["Te", "4i", 0.1992, 0, 0.222], ["Te", "4i", 0.4977, 0, 0.7441]]}}, "values": {"formation_energy_eV_per_atom": -0.716, "energy_above_hull_meV_per_atom": 42, "cohesive_energy_eV_per_atom": 3.53, "band_gap_eV": 0.0, "states_at_fermi_level_per_eV_per_atom": 0.03, "unenhanced_sommerfeld_coefficient_mJ_per_K2_per_mol_of_atoms": 0.08, "density_g_per_cm3": 6.49, "volume_Å3_per_atom": 27.04, "magnetic_order": "none", "formation_energy_with_spin_orbit_eV_per_atom": -0.71, "band_gap_with_spin_orbit_eV": 0.0, "states_at_fermi_level_with_spin_orbit_per_eV_per_atom": 0.04, "dimensions_of_bonding": 3, "is_polar": false, "nearest_neighbours_Å": {"Ag–Te": 2.76, "Hf–Te": 2.93, "Na–Te": 3.16}, "neighbours": {"Na": "7 Te at 3.16 to 3.70 Å and 3 Ag (1 at 3.42 and 2 at 3.60 Å)", "Ag": "4 Te (1 at 2.76, 2 at 2.84 and 1 at 2.89 Å), 2 Ag at 2.85 Å and 1 Na at 3.42 Å [AgTe₄ tetrahedron, angles 96 to 120°]", "Hf": "6 Te (2 at 2.93 and 4 at 2.94 Å) [HfTe₆ octahedron, angles 84 to 96°]", "Te1": "3 Ag (2 at 2.84 and 1 at 2.89 Å), 1 Hf at 2.93 Å and 3 Na (2 at 3.16 and 1 at 3.40 Å)", "Te2": "1 Ag at 2.76 Å, 2 Hf at 2.94 Å and 4 Na (2 at 3.33 and 2 at 3.70 Å)"}, "shortest_distances_of_other_pairs_Å": {"Ag–Hf": 3.72}, "lowest_mixture_of_other_formulas": [{"formula": "NaAgHfTe3", "space_group": "Pnma", "share_of_atoms": 0.667, "formation_energy_eV_per_atom": -0.819, "structure_is_from": "OQMD"}, {"formula": "NaAgTe", "space_group": "P4/nmm", "share_of_atoms": 0.333, "formation_energy_eV_per_atom": -0.638, "structure_is_by_analogy": true}], "energy_above_that_mixture_meV_per_atom": 42}, "notes_on_the_results": {"notes": ["DFT reaches this structure both by itself and after a learned potential has taken the relaxation's first steps. No distortion of lower symmetry was looked for, except any that an order of spins or orbitals brings, so the crystal may be unstable against one.", "The states at the Fermi level are averaged over about 0.1 eV. Its bands overlap so little that this average may be what gives it most of them, so they and the Sommerfeld coefficient are only rough.", "Through its 7 Te, Na shares faces with 3 Na and 1 Hf, edges with 4 Na, 3 Ag and 1 Hf, and corners with 7 Ag and 6 Hf. Through its 4 Te, Ag shares edges with 3 Na, 2 Ag and 2 Hf, and corners with 7 Na, 2 Ag (Ag–Te–Ag 96°) and 1 Hf. Through its 6 Te, Hf shares faces with 2 Na, edges with 2 Na, 4 Ag and 2 Hf, and corners with 12 Na and 2 Ag.", "No lower state came from starting with parallel spins.", "It has no gap, as the valence and conduction bands overlap, by at least 0.03 eV.", "With spin–orbit coupling it has no gap, as the valence and conduction bands touch. Without it there is none, as they overlap by at least 0.03 eV."], "on_the_method": {"known_error": "On compounds with a large volume per atom in our tests, it missed measured formation enthalpies by 0.06 eV per atom and volumes by 1.7% on average. Its competing phases and elements may have used any of our builds. Put on one zero, their energies agreed within 0.13 meV per atom in nine of ten, but about one magnetic run in fifty ended in another state."}}, "run_times": {"relaxation_and_ground_state": ["The learned potential PET-MAD, first guess at the structure, which DFT may not use (9 atoms): 12 s on 4 vCPUs (AMD EPYC).", "r²SCAN+rVV10 single point, 3 runs (9 atoms): from 17 s (135 k-points, light settings) to 24 s (48 k-points, spin-polarised) on 4 vCPUs (Intel Xeon), summing to 64 s.", "r²SCAN+rVV10 single point, 3 runs (9 atoms): from 8 s (135 k-points, spin-polarised, light settings) to 15 s (384 k-points) on 16 vCPUs (Intel Xeon), summing to 33 s.", "r²SCAN+rVV10 relaxation, 2 runs (9 atoms): 7 s (64 k-points, 4 steps) and 34 s (200 k-points, 6 steps) on 16 vCPUs (Intel Xeon).", "r²SCAN+rVV10 single point with band energies, 3 runs (9 atoms, 200 k-points): from 9 s (bands at 32 k-points) to 20 s (bands at 278 k-points) on 16 vCPUs (Intel Xeon), summing to 39 s.", "r²SCAN+rVV10 single point with density of states (9 atoms, 80 k-points, 640-point k-mesh for the density of states): 24 s on 16 vCPUs (Intel Xeon).", "r²SCAN+rVV10+SOC single point with density of states (9 atoms, 80 k-points, 640-point k-mesh for the density of states): 3.9 min on 16 vCPUs (Intel Xeon).", "r²SCAN+rVV10+SOC single point with band energies (9 atoms, 80 k-points, bands at 13 k-points): 22 s on 16 vCPUs (Intel Xeon).", "Together these used 1.8 vCPU-hours."]}}